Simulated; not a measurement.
{"formula": "Na2CeBr6", "space_group": "P-31c", "property": "band gap", "method": {"name": "HSE06, without phonons or spin–orbit coupling, but for the values that name the coupling", "program": "dft", "known_error": "In our three tests on gaps that end in an empty f level, HSE06 without spin–orbit coupling lay 0 to 1.1 eV above the measured optical gap."}, "notes": ["The change that spin–orbit coupling makes to the gap is from HSE06 made self-consistent with it.", "The remaining notes are on the crystal's structure and ground state.", "r²SCAN leaves the 4f electron of trivalent Ce at the Fermi level, which can make an insulator a metal. A partly filled 4f shell has several states in r²SCAN, and a calculation can end in one that is up to 0.1 eV per atom above the lowest."], "caution": "The crystal's structure or ground state is in some doubt; see the notes after the results.", "structure": {"cell": {"a": 7.256, "c": 12.515}, "sites": [["Na", "2a", 0, 0, 0.25], ["Na", "2c", "1/3", "2/3", 0.25], ["Ce", "2d", "2/3", "1/3", 0.25], ["Br", "12i", 0.0171, 0.3492, 0.6235]], "relaxed_in": "r²SCAN+rVV10", "starting_structure": "a guess, made by putting other elements into another crystal's structure, and relaxing or resizing it with learned potentials"}, "values": {"band_gap_eV": 2.66, "gap_type": "direct", "valence_top_at": "Γ", "conduction_bottom_at": "Γ", "least_direct_gap_eV": 2.66, "band_gap_with_spin_orbit_eV": 2.45, "least_direct_gap_with_spin_orbit_eV": 2.45}, "ground_state": {"method": "r²SCAN+rVV10", "program": "dft", "energy_above_hull_meV_per_atom": 1, "band_gap_eV": 1.5, "magnetic_order": "none"}, "notes_on_the_results": {"notes": ["The remaining notes are on the crystal's structure and ground state.", "Its Ce comes out tetravalent, with no moment, which is doubtful in a compound without N, O, F or Cl: in our tests Ce was trivalent in all 30 such compounds that had a gap and a measured structure, though most of their formulas ask for that. So the real crystal, if it exists, may have moments on Ce, and then a narrower gap or none, whatever the method's usual error."]}, "run_times": {"this_property": ["HSE06 single point with band energies (18 atoms, 48 k-points, bands at 3 k-points): 2.3 min on 32 vCPUs (Intel Xeon).", "HSE06 single point with band energies (18 atoms, 12 k-points, bands at 3 k-points): 84 s on 16 vCPUs (Intel Xeon).", "r²SCAN+SOC single point with band energies (18 atoms, 12 k-points, with a search for the band edges over many further k-points): 12 s on 16 vCPUs (Intel Xeon).", "HSE06+SOC single point (18 atoms, 12 k-points): 6.4 min on 16 vCPUs (Intel Xeon).", "r²SCAN single point, 2 runs (18 atoms): 16 s (32 k-points) and 26 s (75 k-points) on 4 vCPUs (Intel Xeon).", "r²SCAN single point with band energies (18 atoms, 32 k-points, bands at 25 k-points): 6 s on 16 vCPUs (Intel Xeon).", "r²SCAN single point with band energies (18 atoms, 32 k-points, bands at 10 k-points): 23 s on 4 vCPUs (Intel Xeon).", "Together these used 3.5 vCPU-hours."]}}